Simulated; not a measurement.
{"formula": "SrNiPdO4", "space_group": "Imma", "property": "relaxed structure and formation energy", "method": {"name": "r²SCAN+U (U = 2.4 eV on Ni)", "program": "dft", "known_error": "On oxides and halides with a U in our tests, it missed measured formation enthalpies by 0.03 eV per atom and volumes by 1% on average. Its competing phases and elements may have used one too. Put on one zero, their energies agreed within 0.13 meV per atom in nine of ten, but about one magnetic run in fifty ended in another state."}, "notes": ["The hull is built from a list of measured and predicted phases of these elements, in the same method. Most of those were relaxed by a learned potential and then loosely by DFT, which in a few left the potential's cell as it was.", "The energies of the metals with a U, and of O₂, F₂ and Cl₂, each have a shift that is fitted to measured formation enthalpies.", "A label such as O1 counts that element's sites, in the structure's order.", "Our list of phases has no other structure of this formula, so none was compared.", "In our tests on oxides of divalent Mn or Ni, the gap in r²SCAN with a U was mostly too narrow, by up to 1.8 eV.", "r²SCAN+U can choose the wrong magnetic order, or give one to a crystal that really has none."], "caution": "Some of these results are doubtful; see the notes after them.", "structure": {"cell": {"a": 6.095, "b": 6.147, "c": 9.713}, "sites": [["Sr", "4e", 0, 0.25, 0.6364], ["Ni", "4c", 0.25, 0.25, 0.25], ["Pd", "4a", 0, 0, 0], ["O", "8h", 0, 0.0273, 0.208], ["O", "8i", 0.213, 0.25, 0.0241]], "relaxed_in": "r²SCAN+U (U = 2.4 eV on Ni)", "before_relaxation": {"source": "a calculated one from the Alexandria database", "space_group": "Imma", "cell": {"a": 6.23, "b": 6.3, "c": 9.642}, "sites": [["Sr", "4e", 0, 0.25, 0.6367], ["Ni", "4c", 0.25, 0.25, 0.25], ["Pd", "4a", 0, 0, 0], ["O", "8h", 0, 0.0314, 0.2127], ["O", "8i", 0.21, 0.25, 0.0214]]}}, "values": {"formation_energy_eV_per_atom": -1.476, "energy_above_hull_meV_per_atom": 102, "band_gap_eV": 0.63, "gap_is_direct": false, "least_direct_gap_eV": 1.06, "density_g_per_cm3": 5.78, "volume_Å3_per_atom": 13.0, "magnetic_order": "ferromagnetic", "kind_of_order_is_decided_in_this_method": false, "net_moment_μB_per_formula_unit": 2.0, "dimensions_of_bonding": 3, "is_polar": false, "nearest_neighbours_Å": {"Pd–O": 2.03, "Ni–O": 2.09, "Sr–O": 2.28}, "neighbours": {"Sr": "4 O (2 at 2.28 and 2 at 2.34 Å) [SrO₄ tetrahedron, angles 97 to 116°]", "Ni": "6 O (4 at 2.09 and 2 at 2.21 Å) [NiO₆ octahedron, angles 74 to 106°]", "Pd": "6 O at 2.03 Å [PdO₆ octahedron, angles 80 to 100°]", "O1": "1 Pd at 2.03 Å, 2 Ni at 2.09 Å and 1 Sr at 2.28 Å", "O2": "2 Pd at 2.03 Å, 1 Ni at 2.21 Å and 1 Sr at 2.34 Å"}, "shortest_distances_of_other_pairs_Å": {"Ni–Ni": 3.05, "Pd–Pd": 3.07, "Ni–Pd": 3.25, "Sr–Ni": 3.6, "Sr–Pd": 3.66, "Sr–Sr": 3.76}, "lowest_mixture_of_other_formulas": [{"formula": "Sr2Pd3O8", "space_group": "C2/m", "share_of_atoms": 0.429, "formation_energy_eV_per_atom": -1.48, "structure_is_from": "Alexandria"}, {"formula": "NiO", "space_group": "Fm-3m", "share_of_atoms": 0.286, "formation_energy_eV_per_atom": -1.234, "structure_is_from": "the Materials Project"}, {"formula": "Sr7Pd4O15", "space_group": "Pc", "share_of_atoms": 0.286, "formation_energy_eV_per_atom": -2.07, "structure_is_by_analogy": true}], "energy_above_that_mixture_meV_per_atom": 102}, "notes_on_the_results": {"notes": ["DFT reaches this structure both by itself and after a learned potential has taken the relaxation's first steps. No distortion of lower symmetry was looked for, except any that an order of spins or orbitals brings, so the crystal may be unstable against one.", "Another state ties with parallel spins, which are shown by convention.", "In a separate calculation of its elastic constants at 0 K, a strain lowered the structure's energy, so it came out mechanically unstable. These values are for it undistorted.", "The formation energy is relative to fcc Sr (ferromagnetic in r²SCAN, unlike the real metal; the moments lower it by about 8 meV per atom), Ni's fitted energy, fcc Pd (ferromagnetic in r²SCAN, unlike the real metal; the moments lower it by about 10 meV per atom) and O₂'s fitted energy.", "The magnetic order is undecided, since the lowest states are too close to rank with confidence.", "The gap depends on the order: in r²SCAN+U and on the same k-points, another state, with opposed spins and no net moment, has a gap that is 0.13 eV wider.", "Occupations of the d shells' natural orbitals, out of 1 for each spin, with U = 2.4 eV on Ni: Ni, majority 1.00 × 2, 0.99 × 3 and minority 1.00, 0.99 × 2, 0.18, 0.12.", "The band gap is indirect, from Γ to the zone-boundary point k = (0, 0, 1). Both edges of the gap belong to the majority spin. The least direct gap within one spin lies at the zone-boundary point k = (0, 0, 1). Here k is in the reciprocal axes of the conventional cell."]}, "run_times": {"relaxation_and_ground_state": ["The learned potential PET-OMat, first guess at the structure, which DFT may not use (14 atoms): 11 s on 4 vCPUs (AMD EPYC).", "r²SCAN+U single point, 8 runs: from 8 s (14 atoms, 72 k-points, light settings) to 41 s (28 atoms, 36 k-points, spin-polarised, light settings) on 4 vCPUs (AMD EPYC), summing to 2.6 min.", "r²SCAN+U single point, 9 runs (spin-polarised): from 11 s (28 atoms, 32 k-points, light settings) to 34 s (28 atoms, 108 k-points) on 16 vCPUs (AMD EPYC), summing to 2.4 min.", "r²SCAN+U relaxation, 3 runs (14 atoms, spin-polarised): from 10 s (5×5×5 k-mesh, 2 steps) to 16 s (5×5×5 k-mesh, 8 steps) on 16 vCPUs (AMD EPYC), summing to 36 s.", "r²SCAN+U single point with band energies, 2 runs (14 atoms, 6×6×6 k-mesh, spin-polarised): 13 s (bands at 8 k-points) and 27 s (bands at 116 k-points) on 16 vCPUs (AMD EPYC).", "Together these used 69 vCPU-minutes."]}}